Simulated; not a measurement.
{"formula": "Ba3UZr2O9", "space_group": "P-3m1", "property": "lattice thermal conductivity", "of": {"temperature_K": 300}, "method": {"name": "harmonic phonons by finite displacements in r²SCAN+U", "program": "Our DFT code for the forces and phonopy 4.13 for the interpolation, with our own scripts for the force constants and sums", "known_error": "In our tests of r²SCAN, 11 of 136 crystals with a measured structure had an imaginary mode, and in 7 crystals whose lowest mode was at 20i to 73i cm⁻¹, VASP's lay within 9 cm⁻¹ of it."}, "notes": ["The vibrations are calculated without spin–orbit coupling, which can shift them with such heavy atoms.", "The remaining notes are on the crystal's structure and ground state.", "The ground state's moments on uranium are the spins alone, without the orbital moments that spin–orbit coupling brings. The real moments on uranium, and their order, may be quite different, or they may vanish.", "In our tests on UO₂, CeO₂ and CeF₃, the gap in r²SCAN+U was about 1 to 3 eV too narrow (against the measured gaps in Chen and Kaltsoyannis, J. Phys. Chem. C 126, 11426, 2022; Lukens et al., Chemical Science, 2023; and Itoh et al., Journal of Luminescence, 2009).", "With spin–orbit coupling a gap in r²SCAN+U is usually too narrow, so it needn't be nearer the real one than the gap without.", "r²SCAN+U can choose the wrong magnetic order, or give one to a crystal that really has none."], "caution": "Some of these results are doubtful; see the notes after them.", "values": {"conductivity_W_per_m_K": null}, "structure": {"cell": {"a": 6.05, "c": 7.478}, "sites": [["Ba", "1a", 0, 0, 0], ["Ba", "2d", "1/3", "2/3", 0.3236], ["U", "1b", 0, 0, 0.5], ["Zr", "2d", "1/3", "2/3", 0.8395], ["O", "3e", 0.5, 0, 0], ["O", "6i", 0.1712, 0.8288, 0.6776]], "relaxed_in": "r²SCAN+U (U = 1 eV on uranium)", "starting_structure": "a calculated one from the Alexandria database"}, "ground_state": {"method": "r²SCAN+U", "program": "our DFT code", "energy_above_hull_meV_per_atom": 20, "magnetic_order": "ferromagnetic", "kind_of_order_is_decided_in_this_method": false}, "notes_on_the_results": {"notes": ["No conductivity was calculated, since the Boltzmann equation needs every phonon to be real.", "There are imaginary modes at 3 of the 4 wavevectors that were calculated. The lowest calculated mode is 108i cm⁻¹ at A. It has 100% of its kinetic energy on O. O moves furthest. So the crystal would distort at 0 K, unless zero-point motion prevents it. Heat can make such a structure stable, which harmonic phonons can't show.", "The remaining notes are on the crystal's structure and ground state.", "The magnetic order is undecided, since the lowest states are too close to rank with confidence.", "The gap depends on the order: in r²SCAN+U and on the same k-points, another state, with opposed spins and no net moment, has a gap that is 0.06 eV wider."]}, "run_times": {"this_property": ["Our DFT code, r²SCAN+U single point (15 atoms, 144 k-points, spin-polarised): 88 s on 4 vCPUs (Intel Xeon).", "Our DFT code, r²SCAN+U single point, 52 runs (spin-polarised): from 45 s (15 atoms, 144 k-points) to 2.2 min (30 atoms, 72 k-points) on 16 vCPUs, summing to 75 min.", "Our DFT code, PBEsol+U single point, 5 runs (15 atoms, spin-polarised): from 4 s (18 k-points, light settings) to 13 s (144 k-points) on 4 vCPUs (AMD EPYC), summing to 34 s.", "Our DFT code, PBEsol+U search for the lowest filling of the orbitals, 2 runs (15 atoms, 18 k-points, spin-polarised, light settings): 4 to 24 s each on 4 vCPUs (AMD EPYC).", "Our DFT code, PBEsol+U relaxation (15 atoms, 36 k-points, spin-polarised, 8 steps): 31 s on 4 vCPUs (AMD EPYC).", "Our DFT code, PBEsol+U single point with band energies (15 atoms, 144 k-points, bands at 38 k-points, spin-polarised): 8 s on 16 vCPUs (AMD EPYC).", "Our DFT code, PBEsol+U single point with band energies (15 atoms, 144 k-points, bands at 7 k-points, spin-polarised): 12 s on 4 vCPUs (AMD EPYC).", "Our DFT code, PBEsol+U DFPT permittivity and Born charges with their ground state (15 atoms, 100 k-points, 384-point k-mesh for the field's response in a reduced basis, spin-polarised): 1.9 min on 16 vCPUs (AMD EPYC).", "phonopy, phonon spectrum and thermal properties from given force constants (15 atoms): 5 s on 4 vCPUs (AMD EPYC).", "phonopy, phonon density of states from given force constants (15 atoms): 3 s on 4 vCPUs (AMD EPYC).", "Together these used 21 vCPU-hours."]}}